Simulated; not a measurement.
{"title": "Au dissolved in hexagonal MoC", "series": ["Au in conducting carbides, between the sites", "Au in conducting carbides, on a metal's site", "Au in conducting carbides, on a non-metal's site", "Guests in hexagonal MoC, between the sites", "Guests in hexagonal MoC, on the C site", "Guests in hexagonal MoC, on the Mo site"], "method": "Plane-wave PAW DFT in our DFT code, in a neutral periodic cell of the ideal crystal, of fixed size, at 0 K, with no zero-point energy or spin–orbit coupling. The learned potential PET-OMat-S 1.0 proposed starting structures, and gives none of the values. r²SCAN relaxed them with quicker settings: a 2×2×2 k-mesh, a smearing of 0.2 eV, coarser grids, larger cores for a host's late metals, and plane waves that fade out around 390 eV. r²SCAN's energies are single points at those structures, on a 6×6×6 mesh (interpolated from a coarser one) with that cutoff at 450 eV and a search for lower electronic and magnetic states, and are extrapolated from a smearing of 0.1 eV to none. PBEsol, RPBE and optB86b-vdW gave single points on the coarse mesh, with spin only where r²SCAN has moments and with those structures stretched to each one's own lattice, and take r²SCAN's correction for the mesh.", "definitions": "A solution energy is that of putting one guest atom in the crystal, and is positive where that costs energy. The guest comes from face-centred cubic Au. A removed host atom goes to a reservoir at either of two limits. Each is where the host meets that pure element (body-centred cubic Mo; diamond) or, if that comes first, where the other element's vacancies cost nothing. Each method has its own limits, which are named as in r²SCAN. These are outer bounds, which ignore antisites, the host's other compounds and any that the guest would form. A relaxation volume is by how much the defect would swell the crystal at a fixed shape (which the bulk modulus also assumes), from the cell's pressure. The strain energy is roughly what that swelling would take off the solution energy, and hasn't been taken off. A route's highest saddle includes the making of any vacancy, and so is its activation energy in equilibrium, along its easiest direction. Routes and sites that aren't listed aren't compared, and may be lower.", "known_errors": "These solution energies haven't been checked against measurements. Interstitials' barriers in compounds haven't been checked against measurements. In compounds, activation energies were on average 51% off the measured ones, and 9 of 10 were too high. That misses our mark for the values. In tests, a final mesh 1.6 times as dense moved 9 solution energies by 0.03 eV on average (0.9% of their size, and 0.06 eV at most). Cells of twice the size moved 15 solution energies by 0.05 eV on average (1.4% of their size, and 0.19 eV at most). VASP in our DFT code's place moved 9 solution energies by 0.01 eV on average (0.3% of their size, and 0.03 eV at most).", "doubts": ["Some of these results are doubtful; see the notes after them."], "host": {"name": "hexagonal MoC", "structure": "WC type", "space_group": "P-6m2 (187)", "r²SCAN lattice constants, Å": [2.912, 2.912, 2.817], "r²SCAN bulk modulus, GPa": 365, "supercell": "128 sites, at least 11.27 Å from their images", "formation energy, eV per atom": {"r²SCAN": -0.21, "PBEsol": -0.23, "RPBE": -0.18, "optB86b-vdW": -0.23}, "r²SCAN mean Bader charges, e": {"Mo": 1.34, "C": -1.34}, "r²SCAN chemical potentials, in eV from the pure elements'": {"Mo-rich": {"Mo": 0.0, "C": -0.43}, "C-rich": {"Mo": -0.43, "C": 0.0}}}, "sites": {"on the Mo site": {"solution energy, eV": {"against pure Mo": {"r²SCAN": 5.03, "PBEsol": 4.81, "RPBE": 4.81, "optB86b-vdW": 4.85}, "Mo-rich": {"r²SCAN": 5.03, "PBEsol": 4.81, "RPBE": 4.81, "optB86b-vdW": 4.85}, "C-rich": {"r²SCAN": 4.6, "PBEsol": 4.36, "RPBE": 4.45, "optB86b-vdW": 4.4}}, "agreement": "r²SCAN, PBEsol, RPBE and optB86b-vdW put its value against pure Mo from 4.81 to 5.03 eV, a spread of 4% of r²SCAN's value.", "in r²SCAN": {"guest's nearest atoms' distances, Å": {"C": [2.33, 2.34, 2.34, 2.34, 2.34, 2.34], "Mo": [2.8, 2.8, 2.92, 2.92, 2.92, 2.92, 2.92, 2.92]}, "guest's Bader charge, e": 0.05, "guest's Bader volume, Å³": 15.3, "guest's moment, μB": 0.0, "relaxation volume, Å³": 3.3, "those distances in the perfect crystal, Å": {"C": [2.19, 2.19, 2.19, 2.19, 2.19, 2.19], "Mo": [2.82, 2.82]}, "guest's distance from the site, Å": 0.0, "largest move of a host atom, Å": 0.15, "strain energy of the fixed cell, eV": 0.01, "atoms around the guest (x y z from it, Å)": "C 0.00 1.81 -1.47; C 0.00 1.81 1.47; C -1.57 -0.91 -1.47; C 1.58 -0.91 -1.47; C -1.57 -0.91 1.48; C 1.58 -0.91 1.48; Mo 0.00 0.00 -2.80; Mo 0.00 0.00 2.80; Mo -1.45 2.53 0.00; Mo 1.45 2.53 0.00; Mo -2.92 -0.02 0.00; Mo 2.92 -0.02 0.00; Mo -1.47 -2.53 0.00; Mo 1.47 -2.53 0.00"}}, "on the C site": {"solution energy, eV": {"against pure C": {"r²SCAN": 8.6, "PBEsol": 8.52, "RPBE": 8.33, "optB86b-vdW": 8.4}, "Mo-rich": {"r²SCAN": 8.18, "PBEsol": 8.07, "RPBE": 7.96, "optB86b-vdW": 7.95}, "C-rich": {"r²SCAN": 8.6, "PBEsol": 8.52, "RPBE": 8.33, "optB86b-vdW": 8.4}}, "agreement": "r²SCAN, PBEsol, RPBE and optB86b-vdW put its value against pure C from 8.33 to 8.60 eV, a spread of 3% of r²SCAN's value.", "in r²SCAN": {"guest's nearest atoms' distances, Å": {"Mo": [2.41, 2.41, 2.41, 2.41, 2.41, 2.41], "C": [2.82, 2.82, 2.94, 2.94, 2.94, 2.95, 2.95, 2.95]}, "guest's Bader charge, e": -0.64, "guest's Bader volume, Å³": 15.3, "guest's moment, μB": 0.0, "relaxation volume, Å³": 17.3, "those distances in the perfect crystal, Å": {"Mo": [2.19, 2.19, 2.19, 2.19, 2.19, 2.19], "C": [2.82, 2.82]}, "guest's distance from the site, Å": 0.01, "largest move of a host atom, Å": 0.22, "strain energy of the fixed cell, eV": 0.26, "atoms around the guest (x y z from it, Å)": "Mo 0.00 -1.86 -1.54; Mo 0.00 -1.86 1.54; Mo -1.61 0.94 -1.54; Mo -1.61 0.94 1.54; Mo 1.61 0.94 -1.54; Mo 1.61 0.94 1.54; C 0.00 0.01 -2.82; C 0.00 0.01 2.82; C -1.45 -2.56 0.00; C 1.45 -2.56 0.00; C -2.94 0.04 0.00; C 2.95 0.04 0.00; C -1.50 2.54 0.00; C 1.50 2.54 0.00"}}, "added, as an interstitial": {"solution energy, eV": {"r²SCAN": 11.45, "PBEsol": 11.15, "RPBE": 11.07, "optB86b-vdW": 11.17}, "agreement": "r²SCAN, PBEsol, RPBE and optB86b-vdW put it from 11.07 to 11.45 eV, a spread of 3% of r²SCAN's value.", "in r²SCAN": {"form": "The guest is on a site of C, 0.15 Å from its centre. An atom of C (2.0 Å from the guest) lies off the sites, 1.54 Å from an atom of C.", "guest's nearest atoms' distances, Å": {"C": [2.04], "Mo": [2.36, 2.36, 2.46, 2.46, 2.47, 2.47]}, "guest's Bader charge, e": -0.57, "guest's Bader volume, Å³": 14.5, "guest's moment, μB": 0.0, "relaxation volume, Å³": 22.4, "atoms around the guest (x y z from it, Å)": "C 1.77 -1.01 0.00; Mo -1.54 0.91 -1.54; Mo -1.54 0.91 1.54; Mo 0.14 -1.90 -1.56; Mo 0.14 -1.90 1.56; Mo 1.71 0.85 -1.56; Mo 1.71 0.85 1.56; C 0.12 -0.05 2.85; C 0.12 -0.05 -2.85; C -2.86 -0.03 0.00; C -1.39 2.51 0.00; C -1.30 -2.61 0.00; C 1.61 2.45 0.00; C 1.66 -2.55 0.00; C 3.04 -0.14 0.00", "strain energy of the fixed cell, eV": 0.43}}}, "compared": {"Mo-rich": {"lowest of these sites": {"r²SCAN": "Mo site", "PBEsol": "Mo site", "RPBE": "Mo site", "optB86b-vdW": "Mo site"}, "each route's highest saddle over the guest on its lowest site, eV": {"as an interstitial": {"r²SCAN": 8.9, "PBEsol": 8.83, "RPBE": 8.58, "optB86b-vdW": 8.74}, "by Mo vacancies": {"r²SCAN": 8.48, "PBEsol": 8.92, "RPBE": 8.06, "optB86b-vdW": 8.65}, "by C vacancies": {"r²SCAN": 7.21, "PBEsol": 7.11, "RPBE": 6.7, "optB86b-vdW": 6.96}}, "lowest of these routes": {"r²SCAN": "by C vacancies", "PBEsol": "by C vacancies", "RPBE": "by C vacancies", "optB86b-vdW": "by C vacancies"}}, "C-rich": {"lowest of these sites": {"r²SCAN": "Mo site", "PBEsol": "Mo site", "RPBE": "Mo site", "optB86b-vdW": "Mo site"}, "each route's highest saddle over the guest on its lowest site, eV": {"as an interstitial": {"r²SCAN": 9.33, "PBEsol": 9.28, "RPBE": 8.95, "optB86b-vdW": 9.19}, "by Mo vacancies": {"r²SCAN": 8.05, "PBEsol": 8.47, "RPBE": 7.69, "optB86b-vdW": 8.2}, "by C vacancies": {"r²SCAN": 8.49, "PBEsol": 8.46, "RPBE": 7.8, "optB86b-vdW": 8.31}}, "lowest of these routes": {"r²SCAN": "by Mo vacancies", "PBEsol": "by C vacancies", "RPBE": "by Mo vacancies", "optB86b-vdW": "by Mo vacancies"}}}, "notes_on_the_results": {"doubts": ["The route by C vacancies has doubts, which its own record lists."]}, "run_times": ["r²SCAN relaxation of the perfect supercell, in our DFT code (128 atoms): 54 s on 16 vCPUs (AMD EPYC).", "r²SCAN single points at the full cutoff, on the fine mesh with a search for lower electronic states, and on the coarse mesh, in our DFT code (128 atoms): 450 s on 16 vCPUs (AMD EPYC).", "single points in PBEsol, RPBE, optB86b-vdW, in our DFT code (128 atoms): 96 s on 8 vCPUs (AMD EPYC).", "relaxations of a reference crystal or molecule in each functional, in our DFT code, 8 runs (1 to 8 atoms): 5 to 15 s each on 8 vCPUs (AMD EPYC, Intel Xeon).", "a search for single sites' forms with the learned potential PET-OMat-S 1.0, which only proposes structures, 2 runs (128 atoms): 73 to 77 s each on 4 vCPUs (AMD EPYC).", "r²SCAN relaxations of one site, in our DFT code, 2 runs (128 atoms): 76 to 94 s each on 8 vCPUs (AMD EPYC 9755).", "r²SCAN single points at the full cutoff, on the fine mesh with a search for lower electronic states, and on the coarse mesh, in our DFT code, 7 runs (128 to 129 atoms): 29 to 38 s each on one H100.", "single points in PBEsol, RPBE, optB86b-vdW, in our DFT code, 3 runs (128 to 129 atoms): 13 to 91 s each on one H100.", "a search for forms and paths with the learned potential PET-OMat-S 1.0, which only proposes structures (129 atoms): 3,508 s on 8 vCPUs (AMD EPYC).", "a stretch of the search for the lowest path, which is many r²SCAN relaxations and elastic bands, in our DFT code (129 atoms): 1,037 s on one H100."]}